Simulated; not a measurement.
{"formula": "Mg3Rh4Cu", "space_group": "Pmmm", "property": "magnetic moments under pressure", "method": {"name": "r²SCAN, from cells of slightly less and more volume with the shape and atoms relaxed, at 0 K", "program": "dft", "known_error": "In our tests of r²SCAN on three strongly magnetic metals, the net moment's fall with pressure was within 12% of the measured one in two of them, but three times too small in YFe₂, and in 29 crystals whose d ln m/d ln V was 1 or more, another meta-GGA found no magnetic order in half, and typically differed by a factor of two in the rest."}, "caution": "The crystal's structure or ground state is in some doubt; see the notes after the results.", "structure": {"cell": {"a": 3.059, "b": 4.294, "c": 8.62}, "sites": [["Mg", "1a", 0, 0, 0], ["Mg", "2r", 0, 0.5, 0.2523], ["Rh", "1f", 0.5, 0.5, 0], ["Rh", "1h", 0.5, 0.5, 0.5], ["Rh", "2s", 0.5, 0, 0.2606], ["Cu", "1c", 0, 0, 0.5]], "relaxed_in": "r²SCAN", "starting_structure": "a calculated one from the Alexandria database"}, "values": {"log_moment_slope_with_log_volume": 8.12, "hydrostatic_bulk_modulus_GPa": 142}, "ground_state": {"method": "r²SCAN", "program": "dft", "energy_above_hull_meV_per_atom": 48, "magnetic_order": "antiferromagnetic", "kind_of_order_is_decided_in_this_method": false}, "notes_on_the_results": {"notes": ["With 2% less and more volume (steps of 0.02 in ln V), and the shape and atoms relaxed, in the same magnetic order, the pressure changes by +2.98 and −2.71 GPa, which is a bulk modulus of 142 GPa. Each 1% of volume changes a by 0.34%, b by 0.33% and c by 0.32%.", "The integral of the spin density's size, which is 0.10 μB per atom, changes by −16.87% when squeezed and by +15.60% when stretched, so d ln m/d ln V is 8.12.", "The remaining notes are on the crystal's structure and ground state.", "The magnetic order is undecided, since the lowest states are too close to rank with confidence. DFT often gives a metal weak moments that the real one lacks, so this one's may not be real."]}, "run_times": {"this_property": ["r²SCAN relaxation in a fixed cell, 8 runs (16 atoms, 352 k-points, spin-polarised): from 69 s (2 steps) to 2.8 min (3 steps) on 16 vCPUs (Intel Xeon), summing to 14 min."]}}